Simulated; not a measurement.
{"title": "On amorphous ZrF₄, one Zr atom takes 2 H in exchange for the surface's halide", "sort": "ligand exchange", "process": "A model of a step in thermal atomic layer etching. Materials and reagents are varied systematically, so this pair needn't be a known or workable etch.", "surface": "amorphous ZrF₄. The reacting atom is one of the top Zr atoms, chosen for its low coordination. It starts with 6 F as neighbours, of which 1 F is terminal.", "notation": "Each energy is that of its equation's right side less the left, so it's negative where energy is released. What isn't in square brackets is a gas.", "series": [{"series": "On fluorides and fluorinated surfaces, a metal atom takes 2 H in exchange for the surface's halide", "what_changes": "the surface", "here": "amorphous ZrF₄"}, {"series": "On surfaces of ZrF₄, a metal atom takes 2 H in exchange for the surface's halide", "what_changes": "the face or the site", "here": "amorphous ZrF₄"}, {"series": "On amorphous ZrF₄, one Zr atom takes 2 of an anionic ligand in exchange for the surface's halide", "what_changes": "the ligand", "here": "H"}, {"series": "On amorphous ZrF₄, one Zr atom takes one H after another", "what_changes": "their number", "here": 2}], "method": {"slab": "The slab is the lowest of 16 melts that were quenched within about 25 ps by the learned potential PET-MAD with D3(BJ). Both its sides were relaxed in r²SCAN+rVV10 before its lowest atoms were held. For this record DFT relaxed all but the 29 held atoms of the slab's 105 (Zr₂₁F₈₄), in a periodic cell of 11.80 by 11.80 Å at 90° (1.39 nm²) that is 32.5 Å high.", "dft": "Plane-wave PAW DFT in our DFT code, with a cutoff of 570 eV (around which the plane waves fade out), the Γ point alone, Gaussian smearing of 0.02 eV and a dipole correction. Each gas is one molecule in a box, at the same cutoff. Structures were converged on r²SCAN+rVV10's own forces, to 0.03 eV/Å unless a doubt says otherwise, by our optimiser, in which a learned potential only chooses the next point. Each energy is then a single point with a search for lower electronic states, magnetic ones included. The values in HSE06-D3(BJ), rev-vdW-DF2, RPBE and ωB97M-V are such single points on r²SCAN+rVV10's structures, and not those methods' own minima or saddles. RPBE has no dispersion term, so can put a state that dispersion binds, as it does a large adsorbed molecule, far too high.", "search": "Each changed surface was searched with the potential PET-MAD-S 1.6, learned from r²SCAN without spin, with D3(BJ) added, in 192 to 480 relaxations from random starts, short hot dynamics, ligands placed anew and hops of anions. Only forms in which every ligand is whole and bonded to the reacting atom, and no other metal atom has moved by over 1.6 Å, were counted. Those counts include a deeper search, from new starts and with more moves of anions, for the surface with 2 H on its Zr atom and 2 F fewer and the surface without its Zr atom and 4 F. More starts were then made from these states' forms and their relatives' (with other ligands, or more or fewer, on this slab or a like one), and most were first relaxed and ranked with a second learned potential. Such a start led DFT to the given form of [the surface with 1 H on its Zr atom and 1 F fewer] and [the surface with 2 H on its Zr atom and 2 F fewer]. This record's counts and times leave out that ranking, and the starts that weren't kept. Molecules' shapes and spins were searched with the learned potential OrbMol-v2. DFT relaxed the lowest one or few of each, and its own lowest is given. A lower form may exist."}, "known_errors": ["This sort missed our check against the temperatures at which chlorosilanes and TiCl₄ begin to etch fluoride powders, which tests only an order. Over 17 cases, the energy of an atom's whole removal from one flat face in r²SCAN+rVV10 put 28 of 38 like pairs (74%) in the measured order, where the mark was 75% and chance gives 50%. Those cases rest on seven slabs, and no other ligand or sort of surface was tested.", "Those repeats were made without any deeper search. On halides, slabs with 1.5 to 2.1 times the atoms changed 12 cases' energies by 0.076 eV on average (2.1% of their mean size), and by at most 0.22. VASP, on the same structures and where it found the same total moments, changed 26 cases' energies by 0.035 eV on average (1.3% of their mean size), and by at most 0.18. A finer k-mesh changed 24 cases' energies by 0.007 eV on average (0.2% of their mean size), and by at most 0.08.", "With two or more ligands on the atom, one search alone can miss a far lower form. ", "Molecules and crystals passed our check of the changes between like cases, against measured or tabulated enthalpies, which include the vibrations that these energies lack. r²SCAN+rVV10's mean errors, with their shares of the enthalpies' mean size, were 0.17 eV (5%) for 19 sublimations of halides, 0.10 eV (9%) for 13 gaseous dimers and adducts, 0.31 eV (33%) for 9 gas reactions that each exchange two to four F for Cl (half of it from InF₃ alone) and 0.33 eV (35%) for 4 reactions that form gaseous acetylacetonates. In the first two groups its values mostly lie above the enthalpies. On r²SCAN+rVV10's structures the four shares were 4, 8, 50 and 52% in HSE06-D3(BJ); 11, 10, 39 and 46% in rev-vdW-DF2; 43, 42, 41 and 53% in RPBE; 4, 5, 35 and 24% in ωB97M-V.", "Energies are electronic ones, extrapolated to no smearing, with no zero-point, thermal or entropy terms and no spin–orbit coupling. They hold for this slab and coverage, and the slab's size wasn't varied for this case.", "These are differences between minima. No barrier was calculated, nor any decomposition of the ligands, and each gas is the one written molecule, though some would condense or form larger ones."], "doubts": ["An amorphous surface has many unlike sites, and this is one site of one small model."], "values": [{"quantity": "energy to take up the last ligand from its acid", "definition": "[the surface with 1 H on its Zr atom and 1 F fewer] + H₂ → [the surface with 2 H on its Zr atom and 2 F fewer] + HF", "eV": {"r²SCAN+rVV10": 2.06, "HSE06-D3(BJ)": 1.75, "rev-vdW-DF2": 1.89, "ωB97M-V": 1.98}}, {"quantity": "energy for the atom to leave with its ligands", "definition": "[the surface with 2 H on its Zr atom and 2 F fewer] → [the surface without its Zr atom and 4 F] + ZrH₂F₂", "eV": {"r²SCAN+rVV10": 3.52, "HSE06-D3(BJ)": 3.4, "rev-vdW-DF2": 3.0, "ωB97M-V": 3.36}}, {"quantity": "energy for the atom to leave as its plain halide", "definition": "[the starting surface] → [the surface without its Zr atom and 4 F] + ZrF₄", "eV": {"r²SCAN+rVV10": 2.97, "HSE06-D3(BJ)": 2.73, "rev-vdW-DF2": 2.39, "ωB97M-V": 2.97}}, {"quantity": "energy of the whole removal from this site", "definition": "[the starting surface] + 2 H₂ → [the surface without its Zr atom and 4 F] + ZrH₂F₂ + 2 HF", "eV": {"r²SCAN+rVV10": 7.6, "HSE06-D3(BJ)": 6.99, "rev-vdW-DF2": 6.94, "ωB97M-V": 7.34}}, {"quantity": "energy to take up the last ligand from another reagent", "definition": "[the surface with 1 H on its Zr atom and 1 F fewer] + SiH₄ → [the surface with 2 H on its Zr atom and 2 F fewer] + SiH₃F", "eV": {"r²SCAN+rVV10": 0.91, "ωB97M-V": 0.88}}, {"quantity": "energy of the whole removal from this site by that reagent", "definition": "[the starting surface] + 2 SiH₄ → [the surface without its Zr atom and 4 F] + ZrH₂F₂ + 2 SiH₃F", "eV": {"r²SCAN+rVV10": 5.29, "HSE06-D3(BJ)": 4.99, "rev-vdW-DF2": 4.74, "ωB97M-V": 5.13}}], "notes": ["In the search for the surface with 1 H on its Zr atom and 1 F fewer, the learned potential met a form 2.17 eV below the given one, in which a ligand broke up or bonded to another atom than a metal's, and which DFT didn't calculate. That potential is unreliable where electrons pass to such a metal: it put a hydride on ZrF₄ 2.2 eV lower with its H moved to an F, which in r²SCAN+rVV10 is 2.7 eV higher.", "With 1 H, 1 H lies under the surface, and no way there was calculated. So that state's energy isn't that of binding on top.", "In the search for the surface with 2 H on its Zr atom and 2 F fewer, the learned potential met a form 3.69 eV below the given one, in which a ligand broke up or bonded to another atom than a metal's, and which DFT didn't calculate. That potential is unreliable where electrons pass to such a metal: it put a hydride on ZrF₄ 2.2 eV lower with its H moved to an F, which in r²SCAN+rVV10 is 2.7 eV higher.", "With 2 H, a form with a ligand on a neighbouring atom may lie lower.", "With 2 H, 2 H lie under the surface, and no way there was calculated. So that state's energy isn't that of binding on top."], "states": {"about": "All of these are r²SCAN+rVV10's, unless a key names another method. An atom's number is its place in the cell, and a bonded neighbour is any atom within about 1.3 times the sum of the covalent radii. A slab's gap and edges are those of the whole thin slab at its k-points, surface states and underside included, so they aren't the material's own. Where a molecule has no bound empty level, its LUMO is a state of its box. The dipole is the whole cell's, and is positive where its positive end is on top. Numbers differ from state to state. Positions are those of the reacting atom, its ligands and their bonded neighbours, or of the atoms around a vacancy, with the vacuum along +z.", "each": [{"state": "the starting surface", "formula": "Zr₂₁F₈₄", "bonded_neighbours_Å": {"Zr91": "F26 1.87, F61 2.02, F31 2.03, F56 2.04, F35 2.05, F71 2.12"}, "bonds_that_tie_it_to_the_surface_Å": {"Zr91": [2.02, 2.03, 2.04, 2.05, 2.12]}, "bader_charges_e": {"Zr91": 2.89}, "gap_eV": {"r²SCAN+rVV10": 5.57, "HSE06-D3(BJ)": 7.06}, "band_edges_from_the_vacuum_eV": {"r²SCAN+rVV10": {"highest_filled": -10.66, "lowest_empty": -5.09}, "HSE06-D3(BJ)": {"highest_filled": -11.84, "lowest_empty": -4.78}}, "dipole_e_Å": -0.31, "positions_Å": "F26 0.28 5.49 17.56; F31 -1.58 5.10 15.17; F35 2.39 5.20 15.39; F56 0.40 7.38 15.39; F61 0.55 3.36 15.47; F71 0.56 5.50 13.59; Zr91 0.37 5.36 15.69"}, {"state": "the surface with 1 H on its Zr atom and 1 F fewer", "formula": "Zr₂₁HF₈₃", "other_starts_relaxed_by_dft_lie_higher_by_eV": [0.06, 0.06, 0.06, 0.07], "bonded_neighbours_Å": {"Zr90": "F25 1.88, F30 2.02, F34 2.05, F60 2.10, F55 2.17, F70 2.20, H105 1.97"}, "bonds_that_tie_it_to_the_surface_Å": {"Zr90": [2.02, 2.05, 2.1, 2.17, 2.2]}, "ligands'_bonds_to_metal_atoms_Å": ["H: H105–Zr89 1.86, H105–Zr90 1.97"], "rise_from_its_starting_place_Å": -0.39, "bader_charges_e": {"Zr90": 2.81, "H105": -0.51}, "gap_eV": {"r²SCAN+rVV10": 4.51, "HSE06-D3(BJ)": 5.65}, "dipole_e_Å": -0.26}, {"state": "the surface with 2 H on its Zr atom and 2 F fewer", "formula": "Zr₂₁H₂F₈₂", "other_starts_relaxed_by_dft_lie_higher_by_eV": [0.09, 0.18, 0.19, 0.31, 0.31], "bonded_neighbours_Å": {"Zr89": "F25 1.89, F30 2.03, F34 2.05, F60 2.10, F55 2.18, H104 1.96, H105 2.06"}, "bonds_that_tie_it_to_the_surface_Å": {"Zr89": [2.03, 2.05, 2.1, 2.18]}, "ligands'_bonds_to_metal_atoms_Å": ["H: H104–Zr88 1.86, H104–Zr89 1.96", "H: H105–Zr89 2.06, H105–Zr103 2.03"], "rise_from_its_starting_place_Å": -0.38, "bader_charges_e": {"Zr89": 2.73, "H104": -0.52, "H105": -0.54, "sum over the ligands": -1.06}, "gap_eV": {"r²SCAN+rVV10": 3.84, "HSE06-D3(BJ)": 4.88}, "band_edges_from_the_vacuum_eV": {"r²SCAN+rVV10": {"highest_filled": -8.99, "lowest_empty": -5.14}, "HSE06-D3(BJ)": {"highest_filled": -9.72, "lowest_empty": -4.84}}, "dipole_e_Å": -0.28, "positions_Å": "F25 0.61 5.50 17.15; F30 -1.56 4.90 15.12; F34 2.41 5.18 14.71; F55 0.41 7.25 15.16; F60 0.85 3.13 15.98; Zr88 -0.18 6.09 11.73; Zr89 0.45 5.08 15.31; Zr103 1.52 1.97 14.35; H104 0.39 5.75 13.47; H105 0.55 3.67 13.81"}, {"state": "H₂", "formula": "H₂", "bonded_neighbours_Å": {"H1": "H2 0.74"}, "bader_charges_e": {"H1": 0.0, "H2": 0.0}}, {"state": "HF", "formula": "HF", "bonded_neighbours_Å": {"H1": "F2 0.92"}, "bader_charges_e": {"H1": 0.72, "F2": -0.72}}, {"state": "the surface without its Zr atom and 4 F", "formula": "Zr₂₀F₈₀", "other_starts_relaxed_by_dft_lie_higher_by_eV": [0.04, 0.15, 0.18, 0.2], "bonded_neighbours_Å": {"F26": "Zr81 1.88", "F67": "Zr86 2.07, Zr82 2.27", "Zr81": "F26 1.88, F5 2.03, F22 2.06, F23 2.13, F55 2.13, F24 2.14, F15 2.39", "Zr82": "8 F at 1.87 to 2.27", "Zr86": "8 F at 2.04 to 2.71", "F34": "Zr90 1.88", "Zr100": "F20 1.88, F30 1.91, F47 2.07, F39 2.08, F45 2.10, F68 2.21", "Zr91": "F40 1.86, F33 2.06, F15 2.08, F19 2.12, F18 2.14, F1 2.26, F58 2.27"}, "gap_eV": {"r²SCAN+rVV10": 5.75, "HSE06-D3(BJ)": 7.24}, "dipole_e_Å": -0.05, "positions_Å": "F26 10.08 4.78 15.34; F34 16.35 15.96 15.55; F67 12.20 6.80 13.77; Zr81 9.21 3.91 13.92; Zr82 11.97 9.03 14.14; Zr86 11.76 6.28 11.81; Zr91 7.92 8.02 14.15; Zr100 13.15 12.91 14.83"}, {"state": "ZrH₂F₂", "formula": "ZrH₂F₂", "bonded_neighbours_Å": {"Zr1": "H3 1.85, H2 1.85, F4 1.88, F5 1.88"}, "bader_charges_e": {"Zr1": 2.45, "H2": -0.55, "H3": -0.55, "F4": -0.68, "F5": -0.68}, "homo_lumo_gap_eV": {"r²SCAN+rVV10": 4.57, "HSE06-D3(BJ)": 5.55}, "positions_Å": "Zr1 8.16 8.30 7.95; H2 7.65 6.66 7.26; H3 6.69 9.26 8.56; F4 9.31 8.00 9.42; F5 8.98 9.30 6.58"}, {"state": "ZrF₄", "formula": "ZrF₄", "bonded_neighbours_Å": {"Zr1": "F5 1.90, F3 1.90, F2 1.90, F4 1.90"}, "bader_charges_e": {"Zr1": 2.75, "F5": -0.69}}, {"state": "SiH₄", "formula": "SiH₄", "bonded_neighbours_Å": {"Si1": "H2 1.48, H4 1.48, H3 1.48, H5 1.48"}, "bader_charges_e": {"Si1": 2.77, "H5": -0.69}}, {"state": "SiH₃F", "formula": "SiH₃F", "bonded_neighbours_Å": {"Si1": "H3 1.48, H2 1.48, H4 1.48, F5 1.60"}, "bader_charges_e": {"Si1": 2.96, "H4": -0.7, "F5": -0.87}}]}, "run_times": ["r²SCAN+rVV10 relaxation in our DFT code, with the learned potential PET-MAD choosing the steps, 22 runs (100 to 105 atoms): 58 to 453 s each on 16 vCPUs (AMD EPYC, AMD EPYC 9755, Intel Xeon).", "r²SCAN+rVV10 single point in our DFT code, with a search for lower electronic states, 22 runs (100 to 105 atoms): 83 to 688 s each on 16 vCPUs (AMD EPYC, AMD EPYC 9755, Intel Xeon, Intel Xeon 6975P-C).", "search for low forms with the learned potential PET-MAD and D3(BJ), 8 runs (100 to 105 atoms): 1,419 to 4,433 s each on 16 vCPUs (AMD EPYC, Intel Xeon).", "rev-vdW-DF2 single point in our DFT code, with a search for lower electronic states, 5 runs (100 to 105 atoms): 84 to 153 s each on 16 vCPUs (AMD EPYC, AMD EPYC 9755, Intel Xeon).", "RPBE single point in our DFT code, with a search for lower electronic states, 5 runs (100 to 105 atoms): 38 to 93 s each on 16 vCPUs (AMD EPYC, AMD EPYC 9755, Intel Xeon).", "HSE06-D3(BJ) single point in our DFT code, with a search for lower electronic states, 5 runs (100 to 105 atoms): 17 to 18 s each on one H100.", "ωB97M-V single point in our DFT code, with a search for lower electronic states, 5 runs (100 to 105 atoms): 43 to 83 s each on one H100.", "search for a molecule's low forms with the learned potential OrbMol-v2, 6 runs (2 to 5 atoms): 13 to 17 s each on 8 vCPUs (AMD EPYC, Intel Xeon).", "r²SCAN+rVV10 relaxation of a molecule in our DFT code, with the learned potential OrbMol-v2 choosing the steps, 6 runs (2 to 5 atoms): 10 to 37 s each on 16 vCPUs (AMD EPYC, Intel Xeon).", "r²SCAN+rVV10 single point of a molecule in our DFT code, with a search for lower electronic states, 6 runs (2 to 5 atoms): 32 to 107 s each on 8 vCPUs (AMD EPYC, Intel Xeon).", "rev-vdW-DF2 single point of a molecule in our DFT code, with a search for lower electronic states, 6 runs (2 to 5 atoms): 16 to 57 s each on 8 vCPUs (AMD EPYC, Intel Xeon).", "RPBE single point of a molecule in our DFT code, with a search for lower electronic states, 6 runs (2 to 5 atoms): 8 to 31 s each on 8 vCPUs (AMD EPYC, Intel Xeon).", "HSE06-D3(BJ) single point of a molecule in our DFT code, with a search for lower electronic states, 5 runs (2 to 5 atoms): 19 to 72 s each on 8 vCPUs (AMD EPYC, Intel Xeon).", "ωB97M-V single point of a molecule in our DFT code, with a search for lower electronic states, 4 runs (2 to 5 atoms): 66 to 215 s each on 8 vCPUs (AMD EPYC).", "a run of our DFT code that needed more memory (5 atoms): 154 s on 8 vCPUs (Intel Xeon).", "ωB97M-V single point of a molecule in our DFT code, with a search for lower electronic states (5 atoms): 103 s on 16 vCPUs (Intel Xeon).", "HSE06-D3(BJ) single point of a molecule in our DFT code, with a search for lower electronic states (5 atoms): 12 s on one H200.", "ωB97M-V single point of a molecule in our DFT code, with a search for lower electronic states (5 atoms): 14 s on one H200."]}